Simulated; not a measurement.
{"formula": "Mg3Ni2Ag", "space_group": "P4/mmm", "property": "Bader charges", "method": {"name": "r²SCAN, with Bader's analysis of the density", "program": "our DFT code", "known_error": "In our tests on over 100 crystals, our DFT code's and VASP's mean charges of an element differed by 0.01 e in the median, and by about 0.3 e at most, in perchlorates, where our DFT code's match a calculation with all the electrons."}, "notes": ["A Bader charge is not an oxidation state: in a salt it's usually smaller, and in an alloy it also counts how the atoms share the space.", "Our own script averages the atoms' charges, and gives any maximum of the density on a bond between two like atoms of a non-metal or metalloid to those atoms.", "Electrons between the atoms, as in an electride, count as an atom's unless the density has a maximum there."], "caution": "The crystal's structure or ground state is in some doubt; see the notes after the results.", "values": {"mean_charges_e": {"Mg": 1.55, "Ni": -1.73, "Ag": -1.2}, "mean_basin_volumes_Å3": {"Mg": 5.7, "Ni": 23.7, "Ag": 26.7}}, "structure": {"cell": {"a": 3.016, "c": 10.026}, "sites": [["Mg", "1a", 0, 0, 0], ["Mg", "2g", 0, 0, 0.3051], ["Ni", "2h", 0.5, 0.5, 0.1511], ["Ag", "1d", 0.5, 0.5, 0.5]], "relaxed_in": "r²SCAN", "starting_structure": "a calculated one from the Alexandria database"}, "ground_state": {"method": "r²SCAN", "program": "our DFT code", "energy_above_hull_meV_per_atom": 48, "magnetic_order": "antiferromagnetic", "kind_of_order_is_decided_in_this_method": false}, "notes_on_the_results": {"notes": ["The remaining notes are on the crystal's structure and ground state.", "The magnetic order is undecided, since the lowest states are too close to rank with confidence. DFT often gives a metal weak moments that the real one lacks, so this one's may not be real."]}, "run_times": {"this_property": ["Our DFT code, r²SCAN single point with Bader charges (6 atoms, 972 k-points, spin-polarised): 95 s on 4 vCPUs (AMD EPYC)."]}}